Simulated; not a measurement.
{"formula": "Ag2PdF4", "space_group": "P2_1/c", "property": "spin–orbit splittings at the band edges", "method": {"name": "r²SCAN with spin–orbit coupling", "program": "dft", "known_error": "In our tests on 11 semiconductors with no atom heavier than tellurium, r²SCAN's split-off energies were typically 5% under the measured ones (in Carrier and Wei, arXiv:cond-mat/0403409), while its gaps are usually too narrow, and its spin splittings have had only one test against measurement (Sakano et al., arXiv:1205.3005)."}, "notes": ["The bands, and so the gap, were made self-consistent with spin–orbit coupling, with no atom moved.", "The crystal has an inversion, which with time reversal keeps every level twofold, so no band's spins are split.", "Coordinates of k are in the reciprocal axes of the conventional cell.", "The remaining notes are on the crystal's structure and ground state.", "r²SCAN puts Cu's and Ag's filled d levels too high, so such a compound's gap is typically 1 to 2 eV too narrow, and can close."], "caution": "The crystal's structure or ground state is in some doubt; see the notes after the results.", "structure": {"cell": {"a": 3.824, "b": 8.827, "c": 5.962, "beta": 95.3}, "sites": [["Ag", "4e", 0.3219, 0.1667, 0.6586], ["Pd", "2a", 0, 0, 0], ["F", "4e", 0.2007, 0.706, 0.5221], ["F", "4e", 0.2775, 0.0505, 0.2858]], "relaxed_in": "r²SCAN", "starting_structure": "a guess, made by putting other elements into another crystal's structure, and relaxing or resizing it with learned potentials"}, "values": {"r²SCAN_gap_without_the_coupling_eV": 1.31, "r²SCAN_gap_with_the_coupling_eV": 1.29, "valence_top_at": "zone-boundary point k = (0.5, 0, 0)", "conduction_bottom_at": "Γ", "valence_spin_splitting_meV": 0, "valence_spin_splitting_coefficient_α_eV_Å": 0, "conduction_spin_splitting_meV": 0, "conduction_spin_splitting_coefficient_α_eV_Å": 0}, "ground_state": {"method": "r²SCAN", "program": "dft", "energy_above_hull_meV_per_atom": 0, "magnetic_order": "none"}, "notes_on_the_results": {"notes": ["Without the coupling, neither edge is a threefold level that lies clear of the other bands, so no split-off energy is given.", "The remaining notes are on the crystal's structure and ground state.", "The crystal's relaxation began in space group P-1 with 14 atoms in the primitive cell, and ended within 0.03 Å of the higher symmetry of space group P2_1/c.", "Learned potentials relaxed some other structures of this formula and put them higher, and DFT didn't calculate them, so one may still be lower."]}, "run_times": {"this_property": ["r²SCAN+SOC single point with band energies (14 atoms, 48 k-points, with a search for the band edges over many further k-points): 13 s on 16 vCPUs (AMD EPYC)."]}}